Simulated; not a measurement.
{"formula": "Sr2Mg3H10", "space_group": "C2/m", "property": "infrared spectrum", "method": {"name": "r²SCAN, from the harmonic vibrations at Γ and the Born charges", "program": "dft", "known_error": "In our tests of r²SCAN on 200 measured infrared and Raman lines of 41 crystals, half of the frequencies were within 1.6% and nine in ten within 7%, soft ones worst, but no intensity was compared with a measurement."}, "notes": ["By symmetry, the optical modes are 24Ag + 18Bg, seen in Raman spectra alone; and 18Au + 27Bu, seen in infrared spectra alone.", "Only a few kinds of bond are examined in naming a mode's motion, so it may also stretch others.", "The lines are at their harmonic, transverse frequencies, and a negative one is imaginary. Stability away from Γ wasn't calculated. Intensities are areas, averaged over directions and for a mole of the formula as it's written. A relative one has the largest as 100, and is null where symmetry forbids the line. Brackets give the direction of the field that is absorbed. Only the main shares of the kinetic energy are given.", "The remaining notes are on the crystal's structure and ground state.", "The gap in r²SCAN is typically 20 to 30% too narrow, by our tests."], "caution": "Some of these results are doubtful; see the notes after them.", "values": {"infrared_active_lines": 45, "strongest_line_cm-1": null, "as_calculated_for_the_unstable_structure": {"strongest_line_cm-1": 620, "its_intensity_km_per_mol": 5429, "total_intensity_km_per_mol": 29971, "highest_polar_longitudinal_frequency_cm-1": 1482, "lines": [{"frequency_cm-1": -128, "symmetry": "Au (∥ b)", "relative_intensity": 0, "raman_active": false, "kinetic_energy": "H 63%, Sr 35%"}, {"frequency_cm-1": 69, "symmetry": "Bg", "relative_intensity": null, "raman_active": true, "kinetic_energy": "Sr 93%"}, {"frequency_cm-1": 78, "symmetry": "Au (∥ b)", "relative_intensity": 16, "raman_active": false, "kinetic_energy": "Mg 40%, H 35%, Sr 25%"}, {"frequency_cm-1": 87, "symmetry": "Bu (⊥ b)", "relative_intensity": 0, "raman_active": false, "kinetic_energy": "Sr 93%"}, {"frequency_cm-1": 87, "symmetry": "Bg", "relative_intensity": null, "raman_active": true, "kinetic_energy": "Sr 97%"}, {"frequency_cm-1": 93, "symmetry": "Ag", "relative_intensity": null, "raman_active": true, "kinetic_energy": "Sr 97%"}, {"frequency_cm-1": 93, "symmetry": "Bu (⊥ b)", "relative_intensity": 2, "raman_active": false, "kinetic_energy": "Sr 72%, Mg 22%"}, {"frequency_cm-1": 95, "symmetry": "Ag", "relative_intensity": null, "raman_active": true, "kinetic_energy": "Sr 97%"}, {"frequency_cm-1": 115, "symmetry": "Ag", "relative_intensity": null, "raman_active": true, "kinetic_energy": "Sr 97%"}, {"frequency_cm-1": 132, "symmetry": "Au (∥ b)", "relative_intensity": 0, "raman_active": false, "kinetic_energy": "Sr 46%, Mg 35%, H 19%"}, {"frequency_cm-1": 133, "symmetry": "Bu (⊥ b)", "relative_intensity": 4, "raman_active": false, "kinetic_energy": "Mg 65%, Sr 26%"}, {"frequency_cm-1": 134, "symmetry": "Ag", "relative_intensity": null, "raman_active": true, "kinetic_energy": "Sr 97%"}, {"frequency_cm-1": 147, "symmetry": "Bu (⊥ b)", "relative_intensity": 0, "raman_active": false, "kinetic_energy": "Mg 53%, Sr 44%"}, {"frequency_cm-1": 152, "symmetry": "Au (∥ b)", "relative_intensity": 2, "raman_active": false, "kinetic_energy": "Mg 62%, H 23%"}, {"frequency_cm-1": 156, "symmetry": "Bu (⊥ b)", "relative_intensity": 4, "raman_active": false, "kinetic_energy": "Mg 73%, H 17%"}, {"frequency_cm-1": 173, "symmetry": "Bg", "relative_intensity": null, "raman_active": true, "kinetic_energy": "Mg 93%"}, {"frequency_cm-1": 208, "symmetry": "Bu (⊥ b)", "relative_intensity": 0, "raman_active": false, "kinetic_energy": "Mg 82%"}, {"frequency_cm-1": 213, "symmetry": "Bg", "relative_intensity": null, "raman_active": true, "kinetic_energy": "Mg 95%"}, {"frequency_cm-1": 224, "symmetry": "Ag", "relative_intensity": null, "raman_active": true, "kinetic_energy": "Mg 94%"}, {"frequency_cm-1": 225, "symmetry": "Bg", "relative_intensity": null, "raman_active": true, "kinetic_energy": "Mg 92%"}, {"frequency_cm-1": 244, "symmetry": "Au (∥ b)", "relative_intensity": 1, "raman_active": false, "kinetic_energy": "Mg 74%, H 17%"}, {"frequency_cm-1": 251, "symmetry": "Ag", "relative_intensity": null, "raman_active": true, "kinetic_energy": "Mg 88%"}, {"frequency_cm-1": 252, "symmetry": "Bu (⊥ b)", "relative_intensity": 0, "raman_active": false, "kinetic_energy": "Mg 90%"}, {"frequency_cm-1": 260, "symmetry": "Ag", "relative_intensity": null, "raman_active": true, "kinetic_energy": "Mg 94%"}, {"frequency_cm-1": 267, "symmetry": "Bg", "relative_intensity": null, "raman_active": true, "kinetic_energy": "Mg 91%"}, {"frequency_cm-1": 271, "symmetry": "Bu (⊥ b)", "relative_intensity": 0, "raman_active": false, "kinetic_energy": "Mg 95%"}, {"frequency_cm-1": 296, "symmetry": "Ag", "relative_intensity": null, "raman_active": true, "kinetic_energy": "Mg 97%"}, {"frequency_cm-1": 333, "symmetry": "Au (∥ b)", "relative_intensity": 3, "raman_active": false, "kinetic_energy": "H 63%, Mg 35%"}, {"frequency_cm-1": 403, "symmetry": "Bu (⊥ b)", "relative_intensity": 8, "raman_active": false, "kinetic_energy": "H 78%, Mg 20%"}, {"frequency_cm-1": 417, "symmetry": "Ag", "relative_intensity": null, "raman_active": true, "kinetic_energy": "Mg 94%"}, {"frequency_cm-1": 470, "symmetry": "Bg", "relative_intensity": null, "raman_active": true, "kinetic_energy": "H 96%"}, {"frequency_cm-1": 489, "symmetry": "Ag", "relative_intensity": null, "raman_active": true, "kinetic_energy": "H 89%"}, {"frequency_cm-1": 538, "symmetry": "Bu (⊥ b)", "relative_intensity": 33, "raman_active": false, "kinetic_energy": "H 91%"}, {"frequency_cm-1": 542, "symmetry": "Bg", "relative_intensity": null, "raman_active": true, "kinetic_energy": "H 89%"}, {"frequency_cm-1": 548, "symmetry": "Au (∥ b)", "relative_intensity": 66, "raman_active": false, "kinetic_energy": "H 89%"}, {"frequency_cm-1": 587, "symmetry": "Bu (⊥ b)", "relative_intensity": 75, "raman_active": false, "kinetic_energy": "H 96%"}, {"frequency_cm-1": 609, "symmetry": "Ag", "relative_intensity": null, "raman_active": true, "kinetic_energy": "H 97%"}, {"frequency_cm-1": 620, "symmetry": "Bu (⊥ b)", "relative_intensity": 100, "raman_active": false, "kinetic_energy": "H 94%"}, {"frequency_cm-1": 654, "symmetry": "Bu (⊥ b)", "relative_intensity": 13, "raman_active": false, "kinetic_energy": "H 98%"}, {"frequency_cm-1": 662, "symmetry": "Ag", "relative_intensity": null, "raman_active": true, "kinetic_energy": "H 100%"}, {"frequency_cm-1": 675, "symmetry": "Au (∥ b)", "relative_intensity": 5, "raman_active": false, "kinetic_energy": "H 100%"}, {"frequency_cm-1": 680, "symmetry": "Ag", "relative_intensity": null, "raman_active": true, "kinetic_energy": "H 99%"}, {"frequency_cm-1": 684, "symmetry": "Au (∥ b)", "relative_intensity": 0, "raman_active": false, "kinetic_energy": "H 100%"}, {"frequency_cm-1": 690, "symmetry": "Bg", "relative_intensity": null, "raman_active": true, "kinetic_energy": "H 98%"}, {"frequency_cm-1": 720, "symmetry": "Bu (⊥ b)", "relative_intensity": 32, "raman_active": false, "kinetic_energy": "H 98%"}, {"frequency_cm-1": 725, "symmetry": "Bg", "relative_intensity": null, "raman_active": true, "kinetic_energy": "H 99%"}, {"frequency_cm-1": 739, "symmetry": "Au (∥ b)", "relative_intensity": 0, "raman_active": false, "kinetic_energy": "H 100%"}, {"frequency_cm-1": 744, "symmetry": "Bg", "relative_intensity": null, "raman_active": true, "kinetic_energy": "H 100%"}, {"frequency_cm-1": 781, "symmetry": "Bu (⊥ b)", "relative_intensity": 4, "raman_active": false, "kinetic_energy": "H 99%"}, {"frequency_cm-1": 820, "symmetry": "Ag", "relative_intensity": null, "raman_active": true, "kinetic_energy": "H 99%"}, {"frequency_cm-1": 825, "symmetry": "Ag", "relative_intensity": null, "raman_active": true, "kinetic_energy": "H 99%"}, {"frequency_cm-1": 830, "symmetry": "Bg", "relative_intensity": null, "raman_active": true, "kinetic_energy": "H 98%"}, {"frequency_cm-1": 830, "symmetry": "Au (∥ b)", "relative_intensity": 57, "raman_active": false, "kinetic_energy": "H 96%", "motion": "stretches Mg–H"}, {"frequency_cm-1": 853, "symmetry": "Au (∥ b)", "relative_intensity": 0, "raman_active": false, "kinetic_energy": "H 98%", "motion": "stretches Mg–H"}, {"frequency_cm-1": 863, "symmetry": "Bu (⊥ b)", "relative_intensity": 0, "raman_active": false, "kinetic_energy": "H 99%"}, {"frequency_cm-1": 878, "symmetry": "Bg", "relative_intensity": null, "raman_active": true, "kinetic_energy": "H 98%"}, {"frequency_cm-1": 883, "symmetry": "Bu (⊥ b)", "relative_intensity": 2, "raman_active": false, "kinetic_energy": "H 98%"}, {"frequency_cm-1": 884, "symmetry": "Au (∥ b)", "relative_intensity": 2, "raman_active": false, "kinetic_energy": "H 100%"}, {"frequency_cm-1": 920, "symmetry": "Bu (⊥ b)", "relative_intensity": 4, "raman_active": false, "kinetic_energy": "H 99%"}, {"frequency_cm-1": 959, "symmetry": "Ag", "relative_intensity": null, "raman_active": true, "kinetic_energy": "H 99%"}, {"frequency_cm-1": 1009, "symmetry": "Bu (⊥ b)", "relative_intensity": 0, "raman_active": false, "kinetic_energy": "H 99%", "motion": "stretches Mg–H"}, {"frequency_cm-1": 1010, "symmetry": "Bg", "relative_intensity": null, "raman_active": true, "kinetic_energy": "H 100%", "motion": "stretches Mg–H"}, {"frequency_cm-1": 1013, "symmetry": "Ag", "relative_intensity": null, "raman_active": true, "kinetic_energy": "H 99%"}, {"frequency_cm-1": 1017, "symmetry": "Bu (⊥ b)", "relative_intensity": 6, "raman_active": false, "kinetic_energy": "H 97%", "motion": "stretches Mg–H"}, {"frequency_cm-1": 1024, "symmetry": "Bg", "relative_intensity": null, "raman_active": true, "kinetic_energy": "H 100%", "motion": "stretches Mg–H"}, {"frequency_cm-1": 1055, "symmetry": "Au (∥ b)", "relative_intensity": 15, "raman_active": false, "kinetic_energy": "H 96%", "motion": "stretches Mg–H"}, {"frequency_cm-1": 1100, "symmetry": "Bu (⊥ b)", "relative_intensity": 9, "raman_active": false, "kinetic_energy": "H 99%", "motion": "stretches Mg–H"}, {"frequency_cm-1": 1117, "symmetry": "Ag", "relative_intensity": null, "raman_active": true, "kinetic_energy": "H 100%", "motion": "stretches Mg–H"}, {"frequency_cm-1": 1126, "symmetry": "Bu (⊥ b)", "relative_intensity": 4, "raman_active": false, "kinetic_energy": "H 100%", "motion": "stretches Mg–H"}, {"frequency_cm-1": 1143, "symmetry": "Ag", "relative_intensity": null, "raman_active": true, "kinetic_energy": "H 98%", "motion": "stretches Mg–H"}, {"frequency_cm-1": 1173, "symmetry": "Au (∥ b)", "relative_intensity": 6, "raman_active": false, "kinetic_energy": "H 99%", "motion": "stretches Mg–H"}, {"frequency_cm-1": 1188, "symmetry": "Ag", "relative_intensity": null, "raman_active": true, "kinetic_energy": "H 99%", "motion": "stretches Mg–H"}, {"frequency_cm-1": 1203, "symmetry": "Au (∥ b)", "relative_intensity": 6, "raman_active": false, "kinetic_energy": "H 99%", "motion": "stretches Mg–H"}, {"frequency_cm-1": 1210, "symmetry": "Bg", "relative_intensity": null, "raman_active": true, "kinetic_energy": "H 99%", "motion": "stretches Mg–H"}, {"frequency_cm-1": 1238, "symmetry": "Bg", "relative_intensity": null, "raman_active": true, "kinetic_energy": "H 99%", "motion": "stretches Mg–H"}, {"frequency_cm-1": 1251, "symmetry": "Bu (⊥ b)", "relative_intensity": 8, "raman_active": false, "kinetic_energy": "H 99%", "motion": "stretches Mg–H"}, {"frequency_cm-1": 1279, "symmetry": "Au (∥ b)", "relative_intensity": 3, "raman_active": false, "kinetic_energy": "H 100%", "motion": "stretches Mg–H"}, {"frequency_cm-1": 1286, "symmetry": "Ag", "relative_intensity": null, "raman_active": true, "kinetic_energy": "H 99%", "motion": "stretches Mg–H"}, {"frequency_cm-1": 1293, "symmetry": "Bu (⊥ b)", "relative_intensity": 27, "raman_active": false, "kinetic_energy": "H 99%", "motion": "stretches Mg–H"}, {"frequency_cm-1": 1325, "symmetry": "Bu (⊥ b)", "relative_intensity": 20, "raman_active": false, "kinetic_energy": "H 99%", "motion": "stretches Mg–H"}, {"frequency_cm-1": 1344, "symmetry": "Bg", "relative_intensity": null, "raman_active": true, "kinetic_energy": "H 99%", "motion": "stretches Mg–H"}, {"frequency_cm-1": 1369, "symmetry": "Ag", "relative_intensity": null, "raman_active": true, "kinetic_energy": "H 99%", "motion": "stretches Mg–H"}, {"frequency_cm-1": 1390, "symmetry": "Bu (⊥ b)", "relative_intensity": 1, "raman_active": false, "kinetic_energy": "H 99%", "motion": "stretches Mg–H"}, {"frequency_cm-1": 1406, "symmetry": "Au (∥ b)", "relative_intensity": 5, "raman_active": false, "kinetic_energy": "H 99%", "motion": "stretches Mg–H"}, {"frequency_cm-1": 1445, "symmetry": "Ag", "relative_intensity": null, "raman_active": true, "kinetic_energy": "H 99%", "motion": "stretches Mg–H"}, {"frequency_cm-1": 1477, "symmetry": "Bu (⊥ b)", "relative_intensity": 1, "raman_active": false, "kinetic_energy": "H 100%", "motion": "stretches Mg–H"}, {"frequency_cm-1": 1525, "symmetry": "Ag", "relative_intensity": null, "raman_active": true, "kinetic_energy": "H 99%", "motion": "stretches Mg–H"}]}}, "structure": {"cell": {"a": 17.508, "b": 5.68, "c": 7.419, "beta": 111.31}, "sites": [["Sr", "4i", 0.1161, 0, 0.7211], ["Sr", "4i", 0.2196, 0, 0.3145], ["Mg", "4g", 0, 0.2428, 0], ["Mg", "4i", 0.3251, 0, 0.9805], ["Mg", "4i", 0.4247, 0, 0.5515], ["H", "4e", 0.25, 0.25, 0], ["H", "4h", 0, 0.2695, 0.5], ["H", "4i", 0.0157, 0, 0.1886], ["H", "4i", 0.262, 0, 0.7124], ["H", "4i", 0.3645, 0, 0.2574], ["H", "4i", 0.4791, 0, 0.8224], ["H", "8j", 0.1134, 0.2291, 0.0277], ["H", "8j", 0.1534, 0.2561, 0.4825]], "relaxed_in": "r²SCAN", "starting_structure": "a calculated one from the Materials Project"}, "ground_state": {"method": "r²SCAN", "program": "dft", "energy_above_hull_meV_per_atom": 1, "magnetic_order": "none"}, "notes_on_the_results": {"notes": ["No line or strength counts as a value, since the structure is unstable.", "The Born charges, as means over directions and each element's atoms, are 2.30 for Sr, 1.75 for Mg and −0.99 for H.", "An imaginary frequency means that in r²SCAN the crystal would distort along that vibration. Moving the atoms along the vibration at 128i cm⁻¹ would lower the space group to C2."]}, "run_times": {"this_property": ["r²SCAN DFPT Γ-point phonons, permittivity and Born charges with their ground state (30 atoms, 36 k-points, further k-points of its own for the field's response): 43 s on 16 vCPUs (AMD EPYC)."]}}